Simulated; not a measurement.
{"formula": "Rb2NaZn2F7", "space_group": "I4/mmm", "property": "Bader charges", "method": {"name": "r²SCAN, with Bader's analysis of the density", "program": "our DFT code", "known_error": "In our tests on over 100 crystals, our DFT code's and VASP's mean charges of an element differed by 0.01 e in the median, and by about 0.3 e at most, in perchlorates, where our DFT code's match a calculation with all the electrons."}, "notes": ["A Bader charge is not an oxidation state: in a salt it's usually smaller, and in an alloy it also counts how the atoms share the space.", "Our own script averages the atoms' charges, and gives any maximum of the density on a bond between two like atoms of a non-metal or metalloid to those atoms.", "The remaining notes are on the crystal's structure and ground state.", "The gap of a halide in r²SCAN is typically 25 to 35% too narrow, by our tests."], "structure": {"cell": {"a": 4.065, "c": 21.558}, "sites": [["Rb", "4e", 0, 0, 0.1828], ["Na", "2a", 0, 0, 0], ["Zn", "4e", 0, 0, 0.4084], ["F", "2b", 0, 0, 0.5], ["F", "4e", 0, 0, 0.3148], ["F", "8g", 0, 0.5, 0.0878]], "relaxed_in": "r²SCAN", "starting_structure": "a calculated one from the Alexandria database"}, "values": {"mean_charges_e": {"Rb": 0.9, "Na": 0.93, "Zn": 1.51, "F": -0.82}, "mean_basin_volumes_Å3": {"Rb": 24.2, "Na": 10.0, "Zn": 8.3, "F": 14.6}}, "ground_state": {"method": "r²SCAN", "program": "our DFT code", "energy_above_hull_meV_per_atom": 51, "magnetic_order": "none"}, "run_times": {"this_property": ["Our DFT code, r²SCAN single point with Bader charges (12 atoms, 243 k-points): 17 s on 4 vCPUs (Intel Xeon)."]}}